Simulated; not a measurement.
{"material": "amorphous Si₂₅Se₆₀Te₁₅", "nominal_atomic_percent": {"Se": 60.0, "Si": 25.0, "Te": 15.0}, "how_its_cells_were_made": "A learned potential (a NEP) cooled 6 melts of about 100 atoms (starting temperature 1200 K) at 0.7 K/ps, under 0.3 GPa, and another, PET-MAD, annealed them. VASP, in r²SCAN+rVV10 without spin, then relaxed each glass's atoms and volume at 0 K. The melts were cooled under a load, which was chosen to bring six trial glasses near their measured densities. So fast a quench leaves more disorder than a real glass has, and the composition may really crystallise or unmix.", "cell": "Number 6 of 6. One cell's values scatter about the glass's.", "atoms_in_the_cell": {"Se": 60, "Si": 25, "Te": 15}, "structure": {"method": "A learned potential's quench, last relaxed in r²SCAN+rVV10 by our DFT code.", "cubic_cell_side_angstrom": 14.802, "positions_angstrom": {"Se": [[6.74, 1.6, 10.24], [1.12, 13.19, 7.29], [1.93, 11.59, 1.36], [13.81, 2.46, 12.9], [3.83, 14.56, 14.61], [12.99, 0.29, 7.06], [7.04, 4.05, 6.65], [6.17, 12.71, 3.34], [9.95, 12.25, 3.86], [3.16, 5.21, 2.38], [4.24, 0.52, 7.5], [0.51, 5.65, 5.14], [9.25, 3.35, 2.31], [12.12, 0.54, 3.09], [2.53, 12.37, 9.04], [6.42, 5.73, 1.19], [2.81, 11.0, 5.09], [6.68, 10.08, 11.09], [11.56, 11.87, 7.08], [3.76, 7.5, 5.2], [5.25, 10.17, 7.47], [2.85, 14.3, 3.44], [13.24, 4.3, 9.51], [13.55, 7.95, 10.27], [8.66, 9.42, 8.04], [14.74, 0.07, 10.34], [12.11, 5.79, 12.84], [10.56, 2.91, 7.21], [0.75, 2.44, 3.23], [8.23, 0.76, 4.72], [1.02, 5.52, 12.04], [4.88, 9.44, 2.1], [7.9, 7.13, 12.75], [10.84, 14.09, 7.1], [7.82, 9.48, 4.61], [5.94, 7.02, 9.46], [10.61, 2.72, 11.17], [14.38, 12.63, 4.09], [0.2, 0.0, 0.74], [9.6, 5.68, 9.12], [9.58, 6.14, 5.35], [14.44, 5.13, 0.77], [3.56, 0.48, 11.35], [7.68, 12.81, 6.73], [3.78, 3.59, 5.31], [2.21, 2.95, 14.57], [1.79, 8.43, 8.14], [8.92, 14.54, 1.07], [4.67, 5.33, 12.64], [6.07, 1.94, 1.85], [1.58, 12.53, 12.6], [1.44, 8.44, 2.69], [7.7, 3.46, 13.61], [9.95, 12.6, 12.77], [12.68, 11.96, 9.17], [3.74, 3.57, 9.2], [11.64, 8.37, 0.98], [0.91, 2.42, 6.93], [12.11, 12.47, 1.05], [4.2, 7.68, 12.77]], "Si": [[9.16, 4.72, 7.08], [1.76, 12.31, 3.53], [1.4, 3.97, 1.66], [6.67, 5.47, 13.71], [14.02, 6.94, 12.23], [3.32, 9.22, 3.75], [2.12, 6.61, 3.86], [7.36, 3.66, 1.07], [8.05, 13.29, 4.53], [6.12, 7.9, 11.57], [12.53, 3.86, 11.64], [8.17, 1.35, 2.53], [7.32, 10.56, 6.58], [6.61, 9.13, 8.98], [4.58, 1.48, 9.54], [1.92, 13.82, 10.72], [6.72, 10.55, 2.88], [1.5, 3.57, 5.06], [14.06, 13.68, 8.51], [2.22, 13.86, 1.28], [3.18, 2.53, 7.24], [0.41, 4.06, 13.69], [10.69, 13.75, 2.29], [13.59, 13.78, 2.24], [11.01, 3.88, 9.22]], "Te": [[5.18, 12.48, 14.3], [6.8, 13.8, 10.53], [8.15, 10.38, 0.8], [14.54, 8.74, 13.99], [9.46, 13.29, 10.31], [12.64, 7.16, 2.95], [0.73, 9.59, 10.13], [12.45, 8.0, 7.0], [3.74, 11.25, 12.14], [0.11, 9.21, 6.36], [11.97, 9.24, 4.64], [6.99, 6.35, 5.42], [13.42, 10.86, 12.7], [10.7, 10.2, 12.58], [9.14, 7.89, 1.4]]}}, "density": {"method": "The volume that VASP's r²SCAN+rVV10 gave after the learned potential's quench.", "known_error": "It was about 4% under the measured density in 32 chalcogenide glasses and films.", "g_per_cm3": 3.77}, "thermal_conductivity": {"method": "Calculated by the harmonic theory of Allen and Feldman, in r²SCAN+rVV10 without spin, by our plane-wave PAW DFT code. That relaxed the cell's atoms again at its volume, to 0.003 eV/Å, and found its force constants by perturbation theory, at 300 eV and Γ. They were interpolated to 4×4×4 wavevectors, with the long-ranged forces of the Born charges. A mode's diffusivity sums its couplings to the others by the heat flux, and we gave that sum's delta function a Gaussian's standard deviation of 0.43 meV, which is four spacings of the lower half of the modes. The modes have Bose–Einstein statistics, and the structure is frozen at every temperature. Anharmonicity, the long free paths of sound waves, any electrons' heat and a film's interfaces are left out.", "known_error": "It usually reads low, and it failed its check on changes. For about 35 chalcogenide glasses and films at room temperature, it gave a median of about 0.75 of the measured value, and 0.6 to 1.15 for eight in ten. Most bulk selenides read about 0.7, as did Ge₂Sb₂Te₅, the best-measured film, while one laboratory's films and two Te-rich glasses mostly read high. It followed the changes among bulk Ge–Ga–Se glasses, but among like tellurides it did worse than assuming none. Other temperatures are unchecked, and many such glasses soften or crystallise below 600 K.", "at_300_k_w_per_m_k": 0.144, "along_x_y_and_z_at_300_k_w_per_m_k": [0.122, 0.142, 0.168], "by_temperature_w_per_m_k": {"100 K": 0.116, "150 K": 0.128, "200 K": 0.136, "250 K": 0.141, "300 K": 0.144, "400 K": 0.148, "500 K": 0.15, "600 K": 0.151}}, "dielectric_response": {"method": "Perturbation theory in r²SCAN+rVV10 by our DFT code, on one shifted k-point, with the ions' part from the harmonic modes at Γ. One soft mode can dominate that part in a cell.", "known_error": "These weren't checked against measurements, and defect levels in a quenched cell's gap can inflate them. In 99 chalcogenide cells the electronic constant was a median 6% above that of a method in VASP, and the static one 9%.", "electronic_dielectric_constant": 5.56, "static_dielectric_constant": 6.94, "mean_born_charges_e": {"Se": -1.01, "Si": 2.26, "Te": 0.27}}, "run_times": ["r²SCAN+rVV10 relaxation, perturbation theory with a field and Allen–Feldman sums in our DFT code (100 atoms): 1,141 s on 16 vCPUs (AMD EPYC)."]}